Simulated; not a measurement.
{"step": "Ru(cyclo[C(CHCH3)CHCHCHCHCH])(CH2CHCHCH2)* → Ru(CH2CHCHCH2)* + cyclo[C(CHCH3)CHCHCHCHCH]*", "face": "Ru(10-11)", "about": "Part of a network of reactions for the thermal atomic layer deposition of Ru on itself. The slab was cut from the crystal at rev-vdW-DF2's lattice (a = 2.711, c = 4.276 Å), and is 6.5 Å thick, with its lowest 50% of atoms held. In rev-vdW-DF2 its surface energy is 10% above that of the lowest face that was tried, (0001). In rev-vdW-DF2's tests of this slab with Cl, CO and an adatom, a finer k-mesh than the energies' moved an energy of adsorption by up to 0.02 eV (1.0%), a wider cell (where the site was the same) by 0.008 eV (0.4%), and more held layers by 0.09 eV (4.8%), where the percentages are of those energies' mean size.", "method": "Plane-wave PAW DFT in our DFT code. rev-vdW-DF2 made the structures and vibrations, from starts that learned potentials proposed, and r²SCAN+rVV10, optB88-vdW and RPBE are single points on those structures. optB88-vdW is close kin to rev-vdW-DF2, so their agreement shows little, and RPBE has no dispersion, so it binds large fragments too weakly. A star marks what is adsorbed. Each fragment is alone in its cell on a clean face, where a film that grows is crowded and rough. Energies are electronic, with no zero-point energy unless they say so. The slab is Ru96, with its lowest 48 atoms held, in a cell of 1.59 nm² by 25 Å, with a dipole correction. Its k-mesh is 2×2 shifted for structures and 2×2 shifted for energies, which are extrapolated from a Gaussian smearing of 0.2 eV. Each energy had a search for lower electronic states. rev-vdW-DF2's also tested for a magnet, and the other methods have spin only where it found one. Wavenumbers are with the slab held still, so by the reduced mass the stretch of a bond to one of its atoms is too low, by up to about half where that atom is much the lighter. Reactants and products are each at their lowest found, and apart, from runs that aren't among those timed here. Atoms count as bonded within 1.22 times the sum of their covalent radii plus 0.1 Å, and hollows of different stacking aren't told apart.", "search": "The learned potential PET-MAD began 64 scans, and refined the lowest, which it also tried at 24 other places. Another learned potential climbed from 32 copies of the lowest tops. DFT tried 2 of the lowest paths, and a lower one may exist. Moves between sites and conformers are taken to be faster than the step. One calculator jumped between all these structures, which is the likely cause of any warning on its trajectory's energy.", "known_errors": ["Against 15 barriers of small molecules on Ru, Rh, Ir and NiAl, derived from measurements (three are those of functionals that match molecular beams, one of them RPBE), the mean absolute error was 0.41 eV (46% of the mean size) in rev-vdW-DF2, 0.50 (55%) in r²SCAN+rVV10, 0.35 (39%) in optB88-vdW and 0.16 (18%) in RPBE. On average rev-vdW-DF2 put the 7 from the gas 0.56 eV (77%) too low, the 5 splittings on the surface 0.29 eV (31%) too low and the 3 recombinations 0.28 eV (22%) too high. In rev-vdW-DF2, 29 differences between them of over 0.2 eV (0.87 on average) were 58% off, and 86% had the right sign. So rev-vdW-DF2 missed our pass mark (0.2 eV and 25%, with differences under 50% off and 85% right in sign). RPBE met it. Trends between faces are barely tested. No measured case had a halogen, a precursor or a large ligand, or was on Mo or a silicide.", "In all 26 whole reactions that were checked against tabulated enthalpies (of metal halides, carbonyls and RuO₄), all four methods put the way from the gaseous precursor to the film too far uphill, by a mean 1.6 to 1.9 eV a molecule (47% to 57% of the mean size). Their spread doesn't show this error, and how it's shared among the steps is unknown.", "A random 162 steps were searched again on PET-MAD alone, about three times as hard and from another seed. In rev-vdW-DF2 its top was over 0.1 eV lower (about 14% of a typical barrier) in 24, and that much higher in 11. Only 10 of the lower ones were converged saddles that lead to the products, and those were at most 0.5 eV lower.", "As a test of the program alone, VASP made r²SCAN+rVV10 single points on the same structures for 1099 steps of smaller fragments without spin. Its barriers differed from our DFT code's by a mean 0.004 eV (0.6% of their mean size), and by at most 0.03."], "outcome": "On the lowest proposed path DFT found no saddle, and its products relaxed straight back to the reactants. The path may rise further, so the barrier is a lower bound for it. The top is no stationary point: DFT relaxed it with its reacting coordinates held where PET-MAD's path was highest, and with springs on any other bond within the adsorbate that was about to part.", "top_above_the_reactants_eV": {"rev-vdW-DF2": 0.14, "r²SCAN+rVV10": 0.11, "optB88-vdW": 0.16, "RPBE": 0.19, "range": "0.08 eV, 53% of their mean size (0.05 eV without RPBE)"}, "reaction_energy_eV": {"rev-vdW-DF2": -0.36, "r²SCAN+rVV10": -0.37, "optB88-vdW": -0.39, "RPBE": -0.47, "range": "0.11 eV, 28% of their mean size (0.03 eV without RPBE)", "signs": "agree"}, "rates": {"about": "By transition-state theory, at kT/h over the highest in free energy of the top and the two sides, with no tunnelling, diffusion or count of equivalent paths. Where two fragments meet, a constant is per site, and is to be multiplied by both coverages. The adsorbate's atoms vibrate harmonically on a rigid slab, with imaginary modes and those under 50 cm⁻¹ raised to that, which understates the entropy of what is loosely bound.", "°C": [200, 300, 400], "forward": {"rev-vdW-DF2_zero_point_change_to_the_top_eV": -0.04, "rev-vdW-DF2_prefactor_over_the_top_at_300_°C_per_s": "4.2e+12", "log10_rate_constant_per_s": {"rev-vdW-DF2": [11.5, 11.8, 11.9], "r²SCAN+rVV10": [11.8, 12.0, 12.1], "optB88-vdW": [11.3, 11.5, 11.7], "RPBE": [11.0, 11.3, 11.5], "range": [0.8, 0.7, 0.6], "range_without_RPBE": [0.5, 0.5, 0.4]}}, "backward": {"rev-vdW-DF2_zero_point_change_to_the_top_eV": -0.04, "rev-vdW-DF2_prefactor_over_the_top_at_300_°C_per_s": "2.2e+12", "log10_rate_constant_per_s": {"rev-vdW-DF2": [7.4, 8.3, 8.9], "r²SCAN+rVV10": [7.6, 8.4, 9.0], "optB88-vdW": [6.9, 7.8, 8.5], "RPBE": [5.6, 6.8, 7.7], "range": [2.0, 1.6, 1.3], "range_without_RPBE": [0.7, 0.6, 0.5]}}}, "in_rev-vdW-DF2": {"apart": {"Ru(cyclo[C(CHCH3)CHCHCHCHCH])(CH2CHCHCH2)*": "Ru to 4 Ru; C to 1 Ru (×7); C to 2 Ru", "Ru(CH2CHCHCH2)*": "Ru to 4 Ru; C to 2 Ru; C to 1 Ru", "cyclo[C(CHCH3)CHCHCHCHCH]*": "C to 1 Ru (×6)"}, "along_the_path": {"before": {"eV_against_the_top_on_the_structures_mesh": 0.0, "parting_Ru1–C16_Å": 2.77, "bonded": "Ru to 5 Ru; C to 1 Ru (×10)"}, "top": {"eV_against_the_top_on_the_structures_mesh": 0.0, "parting_Ru1–C16_Å": 2.69, "bonded": "Ru to 5 Ru; C to 1 Ru (×9); C to 2 Ru"}}, "at_the_top": {"bonds_to_the_slab_Å": {"Ru1–Ru(s)": [2.37, 2.4, 2.72, 2.78, 3.07], "C5–Ru(s)": [2.17], "C7–Ru(s)": [2.44], "C9–Ru(s)": [2.17], "C16–Ru(s)": [2.25], "C18–Ru(s)": [2.19], "C19–Ru(s)": [2.19], "C21–Ru(s)": [2.43, 2.52], "C23–Ru(s)": [2.15], "C25–Ru(s)": [2.38], "C27–Ru(s)": [2.23]}, "own_bonds_Å": {"Ru1–C2": 2.1, "C2–C5": 1.48, "C5–C7": 1.45, "C7–C9": 1.43, "C12–C16": 1.51, "C16–C18": 1.44, "C18–C19": 1.47, "C19–C21": 1.43, "C21–C23": 1.45, "C23–C25": 1.46, "C18–C27": 1.46, "C25–C27": 1.44}, "bader_charge_e": -0.86, "bader_charges_e": {"Ru1": 0.18, "C2": -0.18, "C5": -0.11, "C7": -0.11, "C9": -0.16, "C12": 0.02, "C16": -0.15, "C18": -0.08, "C19": -0.11, "C21": -0.11, "C23": -0.11, "C25": -0.14, "C27": -0.11}, "work_function_eV": {"clean": 5.2, "with_it": 4.08}, "d_band_centre_of_the_bonded_atoms_when_clean_eV": -1.37, "largest_move_of_a_slab_atom_Å": 0.21, "wavenumbers_cm-1": "46 75 90 93 95 101 155 170 179 190 195 223 267 275 289 291 314 381 390 405 425 454 473 478 505 520 546 600 614 665 695 741 751 784 790 830 851 864 878 887 890 893 940 956 968 973 999 1017 1064 1075 1099 1117 1159 1161 1183 1249 1256 1307 1323 1332 1346 1359 1367 1374 1383 1413 1422 1428 1434 2741 2799 2844 2913 2931 2968 2969 2995 2996 3004 3024 3025 3055 3061 3069", "structure_Å": "Ru1 0.00 0.00 1.46; C2 -1.50 0.68 2.76; H3 -1.40 1.74 3.03; H4 -1.16 0.04 3.60; C5 -2.85 0.34 2.24; H6 -3.65 1.08 2.38; C7 -3.26 -1.05 2.20; H8 -2.49 -1.79 2.44; C9 -4.62 -1.49 2.16; H10 -4.84 -2.47 2.61; H11 -5.40 -0.74 2.32; C12 3.16 -0.44 2.96; H13 2.82 0.61 2.93; H14 4.12 -0.48 2.40; H15 3.40 -0.69 4.02; C16 2.12 -1.36 2.39; H17 1.13 -1.23 2.90; C18 2.36 -2.75 2.10; C19 1.22 -3.69 2.11; H20 0.33 -3.37 2.66; C21 1.47 -5.09 1.98; H22 0.69 -5.79 2.30; C23 2.81 -5.63 1.87; H24 2.98 -6.62 2.30; C25 3.94 -4.70 1.89; H26 4.90 -5.08 2.28; C27 3.72 -3.28 1.99; H28 4.53 -2.67 2.39; Ru(s) 1.46 0.79 -0.28; Ru(s) -0.46 -1.55 -0.28; Ru(s) -0.63 2.31 0.06; Ru(s) -2.37 0.17 0.14; Ru(s) 2.19 -1.73 0.17; Ru(s) -4.14 -1.89 0.08; Ru(s) 0.46 -3.96 0.07; Ru(s) 2.49 -5.68 -0.25; Ru(s) 4.23 -3.54 -0.17"}}, "notes": ["Whatever has over nine atoms other than H is in a wider cell than the rest. Each energy is taken against its own cell's clean slab."], "doubts": ["Some of these results are doubtful; see the notes after them."], "notes_on_the_results": {"doubts": ["Ru(cyclo[C(CHCH3)CHCHCHCHCH])(CH2CHCHCH2)* is 0.19 eV higher in rev-vdW-DF2 in the lowest pose found with no bond past the usual limit."]}, "run_times": ["a search for a fragment's poses with the learned potential PET-MAD (124 atoms): 1,758 s on 16 vCPUs (AMD EPYC).", "a search for a step's saddles with the learned potential PET-MAD (124 atoms): 6,714 s on 16 vCPUs (Intel Xeon).", "rev-vdW-DF2 search for a saddle and its ends in our DFT code, with the learned potential PET-MAD choosing the steps (124 atoms): 3,841 s on 16 vCPUs (Intel Xeon).", "rev-vdW-DF2 relaxation of a slab in our DFT code (96 atoms): 107 s on 16 vCPUs (Intel Xeon).", "rev-vdW-DF2 single point on a slab in our DFT code, with a search for lower electronic states, 3 runs (96 to 124 atoms): 45 to 903 s each on 16 vCPUs (AMD EPYC, Intel Xeon).", "r²SCAN+rVV10 single point on a slab in our DFT code, with a search for lower electronic states, 2 runs (96 to 124 atoms): 405 to 422 s each on 16 vCPUs (AMD EPYC, Intel Xeon).", "optB88-vdW single point on a slab in our DFT code, with a search for lower electronic states, 2 runs (96 to 124 atoms): 58 to 109 s each on 16 vCPUs (AMD EPYC).", "RPBE single point on a slab in our DFT code, with a search for lower electronic states, 2 runs (96 to 124 atoms): 39 to 88 s each on 16 vCPUs (AMD EPYC).", "searches for saddles and their ends with a learned potential, and not DFT (124 atoms): 31 s on one shared H100.", "rev-vdW-DF2 force constants of an adsorbate by finite differences in our DFT code, 5 runs (124 atoms): 1,141 to 4,075 s each on 16 vCPUs (AMD EPYC, Intel Xeon)."]}